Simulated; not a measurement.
{"formula": "La2Rh4Bi3", "space_group": "Cmce", "property": "Bader charges", "method": {"name": "r²SCAN, with Bader's analysis of the density", "program": "our DFT code", "known_error": "In our tests on over 100 crystals, our DFT code's and VASP's mean charges of an element differed by 0.01 e in the median, and by about 0.3 e at most, in perchlorates, where our DFT code's match a calculation with all the electrons."}, "notes": ["Sites are numbered by element in the order of the structure's list, and are given only where an element's atoms differ by 0.05 e or more.", "A Bader charge is not an oxidation state: in a salt it's usually smaller, and in an alloy it also counts how the atoms share the space.", "Our own script averages the atoms' charges, and gives any maximum of the density on a bond between two like atoms of a non-metal or metalloid to those atoms.", "Electrons between the atoms, as in an electride, count as an atom's unless the density has a maximum there.", "The values leave out spin–orbit coupling."], "values": {"mean_charges_e": {"La": 1.46, "Rh": -0.74, "Bi": 0.01}, "charges_of_unlike_sites_e": {"Bi1": -0.09, "Bi2": 0.06}, "mean_basin_volumes_Å3": {"La": 22.1, "Rh": 20.7, "Bi": 23.8}}, "structure": {"cell": {"a": 6.388, "b": 16.88, "c": 7.358}, "sites": [["La", "8f", 0, 0.1016, 0.4257], ["Rh", "8e", 0.25, 0.4243, 0.25], ["Rh", "8f", 0, 0.1657, 0.018], ["Bi", "4a", 0, 0, 0], ["Bi", "8e", 0.25, 0.2599, 0.25]], "relaxed_in": "r²SCAN", "starting_structure": "a calculated one from the Alexandria database"}, "ground_state": {"method": "r²SCAN", "program": "our DFT code", "energy_above_hull_meV_per_atom": 43, "magnetic_order": "none"}, "run_times": {"this_property": ["Our DFT code, r²SCAN single point with Bader charges (18 atoms, 216 k-points): 32 s on 16 vCPUs (Intel Xeon)."]}}